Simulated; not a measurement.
{"formula": "PrTi2Al20", "space_group": "Fd-3m", "property": "optical response and colour of a metal", "method": {"name": "r²SCAN", "program": "our DFT code", "known_error": "In our tests on 21 metals, its reflectance near 633 nm missed the measured one by 4 percentage points in the median, but by 19 to 28 in copper, TiN and AuAl₂, and in an earlier test by 38 in VN."}, "notes": ["The spectrum is that of independent particles, without local fields or spin–orbit coupling. The free electrons' damping isn't calculated, but taken as 0.1 eV. The transitions between bands are smeared by 0.1 eV, and their lifetimes, which would smooth peaks and dips, are left out.", "A reflectance is a flat surface's at normal incidence, and the colour is that of its mirror reflection in daylight. They and ε are means over polarisations. The film is free-standing and has that mean ε, and the sunlight is AM1.5G. The sphere is far smaller than the wavelength, and a value for a range is a mean over photon energy.", "The 4f electrons of Pr are held in the core, so every transition from or to them is missing.", "The lowest plasmon is taken as the first energy at which ε₁ rises through zero with an ε₂ under 2, or under 5 if that zero is sharp. The strongest peak of energy loss can lie far higher. Over 8 eV ε₁ often grazes zero, so the plasmon can be many eV wide, and another zero could have counted. Its energy hasn't been tested against measurement.", "The remaining notes are on the crystal's structure and ground state.", "Pr is calculated as trivalent, with its 4f electrons held in the core, so their moment and levels are left out. Its PAW file is pslibrary's, regenerated with an added f projector that was set by agreement with VASP."], "values": {"unscreened_plasma_energy_of_free_electrons_eV": 3.11, "lowest_plasmon_eV": 15.89, "interband_onset_eV": null, "reflectance_percent": {"450 nm": 66, "550 nm": 70, "633 nm": 72, "650 nm": 73}, "permittivity_at_633_nm": {"ε1": -18, "ε2": 27}, "interband_ε2": {"0.5 eV": 123, "0.75 eV": 152, "1 eV": 107, "1.25 eV": 69, "1.5 eV": 45, "2 eV": 27, "3 eV": 17, "5 eV": 7.8}, "plasmonic_quality_−ε1/ε2_at_633_nm": 0.66, "colour_CIELAB": {"L*": 87, "a*": 1, "b*": 3, "C*": 3}, "sunlight_absorbed_by_an_opaque_piece_percent": 26, "daylight_through_a_10_nm_film_percent": 15, "absorption_of_a_small_sphere_in_water_um2_per_um3": {"400 to 700 nm": 10, "700 to 1350 nm": 2.1}, "mean_interband_ε2_from_800_to_2500_nm": 99}, "structure": {"origin_choice": 2, "cell": {"a": 14.631}, "sites": [["Pr", "8a", 0.125, 0.125, 0.125], ["Ti", "16d", 0.5, 0.5, 0.5], ["Al", "16c", 0, 0, 0], ["Al", "48f", 0.4869, 0.125, 0.125], ["Al", "96g", 0.059, 0.059, 0.3261]], "relaxed_in": "r²SCAN", "starting_structure": "a measured one from the Crystallography Open Database"}, "ground_state": {"method": "r²SCAN", "program": "our DFT code", "energy_above_hull_meV_per_atom": 1, "magnetic_order_without_4f_moments": "none"}, "notes_on_the_results": {"notes": ["The mean ε₁ first rises through zero at 0.48 eV, but with an ε₂ of 136 that is too damped to count as a plasmon. The lowest zero that is sharp, or has little loss, is the plasmon at 15.89 eV.", "The mean ε₂ of the transitions between bands is already over 1 at 0.3 eV, the lowest energy that is looked at, so no onset is given. A clear window, in which it stays under 1 just above the plasmon, is looked for only where the plasmon lies under 5 eV.", "The absorption of a small sphere of it in water has no strong, clear peak between 0.5 and 5 eV, but rises to 41 μm² per μm³ by 5 eV. The sphere's plasmon needs ε₁ near −3.5 and a small ε₂."]}, "run_times": {"this_property": ["Our DFT code, r²SCAN single point with independent-particle optics (46 atoms, 5×5×5 k-mesh, 260 empty bands): 22 min on 16 vCPUs (AMD EPYC)."]}}